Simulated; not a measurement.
{"formula": "BaB12H12", "space_group": "P31c", "property": "lattice thermal conductivity", "of": {"temperature_K": 300}, "method": {"name": "the phonons' Boltzmann equation with three-phonon, four-phonon and isotope scattering, and wave-like tunnelling between branches, on forces from r²SCAN", "program": "The DFT code, and phono3py 4.13, with our own scripts for the force constants, the four-phonon rates and the isotopes' scattering", "known_error": "In our test of r²SCAN near 300 K on 44 crystals that are bonded in three dimensions, it lay typically 13% above single crystals' measured values and 50% above polycrystals', and one in ten was off by a factor of 2. None of those was a metal or a magnet, or held hydrogen. Our first tests had four-phonon rates from the quartic constants alone. With this record's method, on r²SCAN's or r²SCAN+rVV10's forces from the DFT code, 68 crystals' conductivities near 300 K lay a median of 12% above their measured values, and missed them by a factor of 1.3 on average. Most of those have no molecular ion."}, "notes": ["The crystal is taken as perfectly ordered, and any mixing of its elements on one kind of site, as in a solid solution, would usually lower the conductivity, and greatly if their masses differ widely.", "The conductivity is a mean over directions, for the perfect lattice as it is at 0 K, whether or not that survives to this temperature.", "The force constants were fitted to the forces in 48 randomly displaced supercells, with Born charges found by perturbation theory with r²SCAN.", "The strongest bonds set the cubic forces' share, which says little of a loosely held atom.", "The carriers' medians are weighted by the heat that each mode carries, and that of the free path needn't be the product of the other two. These medians follow whichever modes still carry the heat, so more scattering can raise them.", "Branches are counted from the lowest at each wavevector.", "The phonons' mesh has 75 wavevectors, and a listed mode's share of the heat is that of all its equivalent wavevectors together. The modes nearest Γ also stand for the longer waves that the mesh misses, so their shares, and those of the lowest frequencies, depend on the mesh.", "Tunnelling between branches is in the conductivity, and is left out of the shares of the heat and of the medians.", "Hydrogen's zero-point motion is large, and its effect on the force constants is left out. In our test, r²SCAN gave LiH 1.5 times its measured conductivity, and NaH 3 times a pressed pellet's.", "An element's sites are numbered in the order in which the structure lists them.", "Wavevectors q are in the reciprocal axes of the conventional cell.", "The remaining notes are on the crystal's structure and ground state.", "The gap in r²SCAN is typically 20 to 30% too narrow, by our tests."], "values": {"conductivity_W_per_m_K": 1.5, "conductivity_by_axis_W_per_m_K": {"a": 1.4, "b": 1.4, "c": 1.7}, "isotopically_pure_conductivity_W_per_m_K": 1.5, "conductivity_in_100_nm_grains_W_per_m_K": 1.2, "conductivity_by_axis_within_one_100_nm_grain_W_per_m_K": {"a": 1.1, "b": 1.1, "c": 1.3}, "frequency_below_which_heat_is_carried_in_100_nm_grains_cm-1": {"50%": 43, "90%": 76}, "percent_of_heat_by_the_lowest_three_branches_in_100_nm_grains": 58, "lattice_thermal_diffusivity_mm2_per_s": 1.1, "isochoric_heat_capacity_MJ_per_m3_K": 1.36, "heat_carriers": {"median_free_path_nm": null, "median_speed_km_per_s": 2.2, "median_lifetime_ps": null, "percent_of_heat_capacity_that_carries_half_the_heat": null}, "frequency_below_which_heat_is_carried_cm-1": {"50%": 43, "90%": 75}, "percent_of_heat_by_frequency_cm-1": {"0 to 20": 6, "20 to 30": 20, "30 to 40": 11, "40 to 50": 27, "50 to 60": 21, "60 to 70": 4, "70 to 80": 6, "80 to 90": 2, "over 90": 3}, "percent_of_heat_by_branch": {"1": 19, "2": 25, "3": 16, "4": 9, "5": 22, "6": 4, "7 to 150": 3}, "modes_that_carry_the_most_heat": [{"branch": 3, "at": "q = (1/5, 0, 0)", "equivalent_wavevectors": 6, "frequency_cm-1": 43, "speed_km_per_s": 3.7, "lifetime_ps": null, "percent_of_heat": null}, {"branch": 5, "at": "q = (1/5, 0, 1/3)", "equivalent_wavevectors": 12, "frequency_cm-1": 56, "speed_km_per_s": 3.4, "lifetime_ps": null, "percent_of_heat": null}, {"branch": 2, "at": "q = (1/5, 0, 0)", "equivalent_wavevectors": 6, "frequency_cm-1": 25, "speed_km_per_s": 2.3, "lifetime_ps": null, "percent_of_heat": null}, {"branch": 2, "at": "q = (1/5, 0, 1/3)", "equivalent_wavevectors": 12, "frequency_cm-1": 35, "speed_km_per_s": 2.3, "lifetime_ps": null, "percent_of_heat": null}, {"branch": 1, "at": "q = (1/5, 0, 1/3)", "equivalent_wavevectors": 12, "frequency_cm-1": 29, "speed_km_per_s": 1.9, "lifetime_ps": null, "percent_of_heat": null}, {"branch": 5, "at": "q = (0, 0, 1/3)", "equivalent_wavevectors": 2, "frequency_cm-1": 41, "speed_km_per_s": 4.2, "lifetime_ps": null, "percent_of_heat": null}, {"branch": 1, "at": "q = (1/5, 0, 0)", "equivalent_wavevectors": 6, "frequency_cm-1": 22, "speed_km_per_s": 1.9, "lifetime_ps": null, "percent_of_heat": null}, {"branch": 1, "at": "q = (0, 0, 1/3)", "equivalent_wavevectors": 2, "frequency_cm-1": 20, "speed_km_per_s": 2.0, "lifetime_ps": null, "percent_of_heat": null}], "heat_capacity_weighted_anharmonic_linewidth_percent_of_frequency": 1.1, "cubic_forces_at_classical_thermal_displacements_percent_of_harmonic": 15, "four_phonon_percent_of_heat_carrying_phonons_scattering": 7, "tunnelling_percent_of_conductivity": 5}, "structure": {"cell": {"a": 7.292, "c": 11.776}, "sites": [["Ba", "2b", "1/3", "2/3", -0.0003], ["B", "6c", 0.0848, 0.4711, 0.3477], ["B", "6c", 0.1365, 0.7194, 0.4023], ["B", "6c", 0.1797, 0.5448, 0.4887], ["B", "6c", 0.2121, 0.6998, 0.2613], ["H", "6c", 0.0016, 0.7596, 0.9223], ["H", "6c", 0.0739, 0.4586, 0.5706], ["H", "6c", 0.0902, 0.4223, 0.8249], ["H", "6c", 0.1243, 0.7243, 0.1816]], "relaxed_in": "r²SCAN", "starting_structure": "a calculated one from the Materials Project"}, "ground_state": {"method": "r²SCAN", "program": "dft", "energy_above_hull_meV_per_atom": 0, "magnetic_order": "none"}, "notes_on_the_results": {"notes": ["The isotopes' scattering is by Tamura's formula, with each atom's density of modes from our own sum over 6,666 wavevectors, in place of phono3py's widths.", "The four-phonon rates are our own sum of the golden rule. Beside the quartic constants, their amplitude has the cubic ones in second order, which cancel much of the quartic term where stiff bonds swing.", "Resonances, which the three-phonon rates already count, are subtracted from the four-phonon ones, and a rate that then falls below zero is set to zero.", "The tunnelling is calculated without the isotopes' widths, since Tamura's formula overstates those in this crystal's very narrow bands.", "The mean conductivity may not be converged, since in the relaxation-time approximation it changes by 16% between a coarser mesh of phonons and this one.", "The values by direction may not be converged either, since the mesh of phonons has only 75 wavevectors.", "The values along a and b are rough, since in the relaxation-time approximation they change by 25% between a coarser mesh of phonons and this one.", "In a piezoelectric crystal single modes' lifetimes are sensitive to the dynamical quadrupoles, which are left out. So the listed modes have no lifetimes or shares of the heat, and only the speed is given for the carriers.", "The conductivity would be 8% higher without four-phonon scattering, and unchanged in the relaxation-time approximation.", "Our own correction for the longest sound waves, which phono3py's mesh samples poorly, gives 23% of the conductivity.", "The grains' walls are taken to scatter every phonon. The conductivity in grains includes 0.08 W/(m K) of tunnelling, which was calculated again with the walls' scattering added to the modes' widths. The values by axis within one grain include tunnelling.", "Tunnelling isn't calculated again for the mean values without four-phonon scattering and with one isotope of each element, but is held at 0.07 W/(m K).", "By the fitted force constants, the lowest optical mode at Γ is 42 cm⁻¹, moving the atoms mostly perpendicular to c, with 58% of its kinetic energy on Ba and 38% on B (15% on B3 and 11% on B2); and the lowest mode of the waves that double the cell, at A, is 29 cm⁻¹, moving the atoms mostly perpendicular to c, with 53% of its kinetic energy on Ba and 43% on B (13% on B3 and 11% on B2). Under 40 cm⁻¹ the fit can be off by tens of cm⁻¹, and can hide a weak instability. A mode can be low because its atoms are heavy, so these shares needn't show which atom is held most loosely.", "A separate calculation of its harmonic spectrum, by frozen waves, found no imaginary mode at its own wavevectors."]}, "run_times": {"this_property": ["Drawing of randomly displaced supercells: 6 s on 4 vCPUs (AMD EPYC).", "r²SCAN single point, 52 runs: from 9 s (200 atoms, 3 k-points) to 40 s (250 atoms, 2×2×2 k-mesh) on 16 vCPUs (AMD EPYC), summing to 18 min.", "r²SCAN DFPT permittivity and Born charges with their ground state (50 atoms, 32 k-points, further k-points of its own for the field's response): 22 s on 16 vCPUs (AMD EPYC).", "phono3py and our own script, phonon Boltzmann transport with three-phonon scattering and randomly sampled four-phonon processes, after a fit of force constants to given forces (50 atoms, 75 three-phonon q-points): 45 min on 16 vCPUs (AMD EPYC).", "Together these used 17 vCPU-hours."]}}